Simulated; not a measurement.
{"formula": "LaAu3(CN)6·3H2O", "space_group": "P6_3/mcm", "property": "orbital make-up of the electronic states", "method": {"name": "r²SCAN+rVV10, with Löwdin's projections of the states", "program": "our DFT code", "known_error": "In our tests on 61 crystals, our DFT code and VASP agreed within 0.05 eV on a centre and 1 point on a share nine times in ten, but another choice of orbitals often changes a share by 10 to 60% of itself, and typically moves a centre by 0.1 eV, or by 0.3 for an early metal's d and 0.7 for a metal's p."}, "notes": ["Our DFT code projects the states on free atoms' orbitals, made orthogonal by Löwdin's method, and our own script averages over energy, so counts and shares are approximate.", "A shell's centre is the mean energy of the middle 80% of its filled states, over all its element's atoms, and its marks are the means around their 10% and 90% points. Its count includes its share of the bonds, so a formally empty shell has one too.", "What a shell has below the lowest energy that is counted, as in the 2s bands of N, O and F, is left out, so its count can be short.", "Energies are from the valence-band top, and states are counted down to −12 eV. A shell may have gaps between its marks, so its centre is a mean and needn't be a level. Weight in a distant band can pull a mark far out, and the centre too.", "The shares of the highest filled and the lowest empty state are means over any states that are degenerate with them. Those within 0.3 eV can differ, since a flatter band nearby can outweigh that state.", "The d shell of La is wide enough to take in part of the neighbours' states, so its weight in the filled states can be too high.", "The f shell of La is empty in the free atom, so its count is mixed in from other states, and its weight in the filled states depends much on the projection.", "These states are calculated without spin–orbit coupling, which would split Au 5d.", "The remaining notes are on the crystal's structure and ground state.", "In our tests on compounds of Rh, Ir, Pd, Pt or Au with oxygen or a halogen, the gap in r²SCAN+rVV10 was typically 30 to 50% narrower than HSE06's, which may itself be too wide.", "With spin–orbit coupling a gap in r²SCAN+rVV10 is usually too narrow, so it needn't be nearer the real one than the gap without."], "caution": "Some of these results are doubtful; see the notes after them.", "values": {"filled_shells": {"La 5d": {"electrons_per_atom": 1.2, "centre_eV": -5.23, "lower_mark_eV": -7.0, "upper_mark_eV": -3.5}, "La 4f": {"electrons_per_atom": 0.2, "centre_eV": -4.39, "lower_mark_eV": -6.5, "upper_mark_eV": -2.7}, "Au 5d": {"electrons_per_atom": 9.5, "centre_eV": -3.28, "lower_mark_eV": -6.1, "upper_mark_eV": -2.0}, "C 2p": {"electrons_per_atom": 2.5, "centre_eV": -4.47, "lower_mark_eV": -8.1, "upper_mark_eV": -2.8}, "O 2p": {"electrons_per_atom": 4.9, "centre_eV": -5.38, "lower_mark_eV": -8.9, "upper_mark_eV": -2.7}, "N 2p": {"electrons_per_atom": 3.6, "centre_eV": -4.0, "lower_mark_eV": -6.2, "upper_mark_eV": -2.4}, "H 1s": {"electrons_per_atom": 0.4, "centre_eV": -8.42, "lower_mark_eV": -9.0, "upper_mark_eV": -5.8}}, "shares_within_0.3_eV_of_the_valence_band_top_percent": {"Au 5d": 53, "C 2p": 8, "N 2p": 3, "the rest": 36}, "shares_within_0.3_eV_of_the_conduction_band_bottom_percent": {"N 2p": 29, "C 2p": 25, "Au 5d": 3, "the rest": 42}, "shares_of_the_highest_filled_state_percent": {"Au 5d": 54, "C 2p": 8, "N 2p": 2, "the rest": 35}, "shares_of_the_lowest_empty_state_percent": {"N 2p": 31, "C 2p": 25, "the rest": 45}}, "structure": {"cell": {"a": 6.427, "c": 19.101}, "sites": [["La", "2a", 0, 0, 0.25], ["Au", "6f", 0.5, 0, 0], ["C", "12k", 0.3629, 0, 0.0927], ["O", "6g", 0.6132, 0, 0.25], ["N", "12k", 0.2809, 0, 0.1469], ["H", "12k", 0.4774, 0, 0.7092]], "relaxed_in": "r²SCAN+rVV10", "starting_structure": "a measured one from the Crystallography Open Database"}, "ground_state": {"method": "r²SCAN+rVV10", "program": "our DFT code", "energy_above_hull_meV_per_atom": 268, "magnetic_order": "none"}, "notes_on_the_results": {"notes": ["The rest of the states lies in shells that aren't named, such as most elements' outer s, or in no orbital, as between the atoms. At the conduction-band bottom it is so large that the named shells are a poor description. Most metals' empty p shells aren't projected on, so their neighbours' counts and shares take in part of that weight.", "The remaining notes are on the crystal's structure and ground state.", "Its volume ends 5% smaller than in the measured structure from which it began.", "The ground state's band edges weren't searched for again with spin–orbit coupling, so its gap with that may be too wide."]}, "run_times": {"this_property": ["Our DFT code, r²SCAN+rVV10 single point with density of states (50 atoms, 75 k-points, 300-point k-mesh for the density of states): 57 s on 16 vCPUs (AMD EPYC)."]}}